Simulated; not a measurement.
{"formula": "InAl2B28", "space_group": "P1", "property": "electric field gradients and quadrupole couplings", "method": {"name": "r²SCAN", "program": "dft", "known_error": "In our tests on 74 crystals, 83 quadrupole couplings of various elements lay typically 10% from the measured ones, and within 25% four times in five, though small ones can be far off."}, "notes": ["The gradients are for atoms at rest. Vzz is the tensor's principal value of largest size. A coupling is the size of eQVzz/h, for the isotope's tabulated quadrupole moment Q (Stone, IAEA, INDC(NDS)-0833, 2021). A site's number counts its element's sites in the structure's order.", "Spin–orbit coupling is left out, which can move the gradients at and beside In. In our tests it moved some heavy elements' by next to nothing, and Bi's in Bi₂Se₃ by over half."], "caution": "Some of these results are doubtful; see the notes after them.", "values": {"sites": {"In1": {"Vzz_1e21_V_per_m2": 9.34, "asymmetry": 0.53, "isotope": "115In", "quadrupole_coupling_size_MHz": 174, "highest_NQR_line_MHz": 28.4}, "In2": {"Vzz_1e21_V_per_m2": 13.4, "asymmetry": 0.94, "isotope": "115In", "quadrupole_coupling_size_MHz": 251, "highest_NQR_line_MHz": 38.6}, "Al1": {"Vzz_1e21_V_per_m2": 5.11, "asymmetry": 0.77, "Vzz_axis": "at 84° to its shortest bond (to B)", "isotope": "27Al", "quadrupole_coupling_size_MHz": 18.1, "highest_NQR_line_MHz": 4.98}, "Al2": {"Vzz_1e21_V_per_m2": 4.43, "asymmetry": 0.96, "Vzz_axis": "at 89° to its shortest bond (to B)", "isotope": "27Al", "quadrupole_coupling_size_MHz": 15.7, "highest_NQR_line_MHz": 4.18}, "Al3": {"Vzz_1e21_V_per_m2": 4.76, "asymmetry": 0.93, "Vzz_axis": "at 83° to its shortest bond (to B)", "isotope": "27Al", "quadrupole_coupling_size_MHz": 16.9, "highest_NQR_line_MHz": 4.51}, "Al4": {"Vzz_1e21_V_per_m2": 3.36, "asymmetry": 0.15, "Vzz_axis": "at 83° to its shortest bond (to B)", "isotope": "27Al", "quadrupole_coupling_size_MHz": 11.9, "highest_NQR_line_MHz": 3.56}, "B1": {"Vzz_1e21_V_per_m2": -0.68, "asymmetry": 0.82, "isotope": "11B", "quadrupole_coupling_size_MHz": 0.669, "highest_NQR_line_MHz": 0.37}, "B2": {"Vzz_1e21_V_per_m2": -0.75, "asymmetry": 0.12, "isotope": "11B", "quadrupole_coupling_size_MHz": 0.737, "highest_NQR_line_MHz": 0.369}, "B3": {"Vzz_1e21_V_per_m2": -0.77, "asymmetry": 0.43, "isotope": "11B", "quadrupole_coupling_size_MHz": 0.752, "highest_NQR_line_MHz": 0.387}, "B4": {"Vzz_1e21_V_per_m2": -0.94, "asymmetry": 0.13, "isotope": "11B", "quadrupole_coupling_size_MHz": 0.922, "highest_NQR_line_MHz": 0.462}, "B5": {"Vzz_1e21_V_per_m2": -0.85, "asymmetry": 0.2, "isotope": "11B", "quadrupole_coupling_size_MHz": 0.836, "highest_NQR_line_MHz": 0.421}, "B6": {"Vzz_1e21_V_per_m2": -0.97, "asymmetry": 0.18, "isotope": "11B", "quadrupole_coupling_size_MHz": 0.952, "highest_NQR_line_MHz": 0.478}, "B7": {"Vzz_1e21_V_per_m2": -1.19, "asymmetry": 0.32, "isotope": "11B", "quadrupole_coupling_size_MHz": 1.16, "highest_NQR_line_MHz": 0.592}, "B8": {"Vzz_1e21_V_per_m2": -1.06, "asymmetry": 0.51, "isotope": "11B", "quadrupole_coupling_size_MHz": 1.04, "highest_NQR_line_MHz": 0.541}, "B9": {"Vzz_1e21_V_per_m2": -1.16, "asymmetry": 0.28, "isotope": "11B", "quadrupole_coupling_size_MHz": 1.14, "highest_NQR_line_MHz": 0.578}, "B10": {"Vzz_1e21_V_per_m2": -1.21, "asymmetry": 0.31, "isotope": "11B", "quadrupole_coupling_size_MHz": 1.19, "highest_NQR_line_MHz": 0.603}, "B11": {"Vzz_1e21_V_per_m2": -0.55, "asymmetry": 0.84, "isotope": "11B", "quadrupole_coupling_size_MHz": 0.535, "highest_NQR_line_MHz": 0.298}, "B12": {"Vzz_1e21_V_per_m2": -0.46, "asymmetry": 0.72, "isotope": "11B", "quadrupole_coupling_size_MHz": 0.456, "highest_NQR_line_MHz": 0.247}, "B13": {"Vzz_1e21_V_per_m2": 0.83, "asymmetry": 0.78, "isotope": "11B", "quadrupole_coupling_size_MHz": 0.817, "highest_NQR_line_MHz": 0.448}, "B14": {"Vzz_1e21_V_per_m2": -0.74, "asymmetry": 0.64, "isotope": "11B", "quadrupole_coupling_size_MHz": 0.73, "highest_NQR_line_MHz": 0.389}, "B15": {"Vzz_1e21_V_per_m2": -0.85, "asymmetry": 0.45, "isotope": "11B", "quadrupole_coupling_size_MHz": 0.834, "highest_NQR_line_MHz": 0.431}, "B16": {"Vzz_1e21_V_per_m2": 1.09, "asymmetry": 0.69, "isotope": "11B", "quadrupole_coupling_size_MHz": 1.07, "highest_NQR_line_MHz": 0.576}, "B17": {"Vzz_1e21_V_per_m2": -0.85, "asymmetry": 0.69, "isotope": "11B", "quadrupole_coupling_size_MHz": 0.833, "highest_NQR_line_MHz": 0.449}, "B18": {"Vzz_1e21_V_per_m2": -0.74, "asymmetry": 0.7, "isotope": "11B", "quadrupole_coupling_size_MHz": 0.729, "highest_NQR_line_MHz": 0.393}, "B19": {"Vzz_1e21_V_per_m2": -1.15, "asymmetry": 0.35, "isotope": "11B", "quadrupole_coupling_size_MHz": 1.12, "highest_NQR_line_MHz": 0.574}, "B20": {"Vzz_1e21_V_per_m2": -1.25, "asymmetry": 0.25, "isotope": "11B", "quadrupole_coupling_size_MHz": 1.23, "highest_NQR_line_MHz": 0.622}, "B21": {"Vzz_1e21_V_per_m2": -0.66, "asymmetry": 0.36, "isotope": "11B", "quadrupole_coupling_size_MHz": 0.646, "highest_NQR_line_MHz": 0.33}, "B22": {"Vzz_1e21_V_per_m2": -0.77, "asymmetry": 0.68, "isotope": "11B", "quadrupole_coupling_size_MHz": 0.756, "highest_NQR_line_MHz": 0.406}, "B23": {"Vzz_1e21_V_per_m2": -0.94, "asymmetry": 0.28, "isotope": "11B", "quadrupole_coupling_size_MHz": 0.927, "highest_NQR_line_MHz": 0.469}, "B24": {"Vzz_1e21_V_per_m2": -0.84, "asymmetry": 0.21, "isotope": "11B", "quadrupole_coupling_size_MHz": 0.824, "highest_NQR_line_MHz": 0.415}, "B25": {"Vzz_1e21_V_per_m2": -1.17, "asymmetry": 0.42, "isotope": "11B", "quadrupole_coupling_size_MHz": 1.15, "highest_NQR_line_MHz": 0.593}, "B26": {"Vzz_1e21_V_per_m2": -1.05, "asymmetry": 0.58, "isotope": "11B", "quadrupole_coupling_size_MHz": 1.03, "highest_NQR_line_MHz": 0.541}, "B27": {"Vzz_1e21_V_per_m2": 0.8, "asymmetry": 0.79, "isotope": "11B", "quadrupole_coupling_size_MHz": 0.787, "highest_NQR_line_MHz": 0.433}, "B28": {"Vzz_1e21_V_per_m2": 1.09, "asymmetry": 0.7, "isotope": "11B", "quadrupole_coupling_size_MHz": 1.07, "highest_NQR_line_MHz": 0.578}, "B29": {"Vzz_1e21_V_per_m2": 0.95, "asymmetry": 0.67, "isotope": "11B", "quadrupole_coupling_size_MHz": 0.937, "highest_NQR_line_MHz": 0.503}, "B30": {"Vzz_1e21_V_per_m2": -0.91, "asymmetry": 0.76, "isotope": "11B", "quadrupole_coupling_size_MHz": 0.891, "highest_NQR_line_MHz": 0.487}, "B31": {"Vzz_1e21_V_per_m2": -0.77, "asymmetry": 0.97, "isotope": "11B", "quadrupole_coupling_size_MHz": 0.752, "highest_NQR_line_MHz": 0.432}, "B32": {"Vzz_1e21_V_per_m2": -0.63, "asymmetry": 0.63, "isotope": "11B", "quadrupole_coupling_size_MHz": 0.623, "highest_NQR_line_MHz": 0.332}, "B33": {"Vzz_1e21_V_per_m2": -0.91, "asymmetry": 0.6, "isotope": "11B", "quadrupole_coupling_size_MHz": 0.889, "highest_NQR_line_MHz": 0.47}, "B34": {"Vzz_1e21_V_per_m2": -1.08, "asymmetry": 0.38, "isotope": "11B", "quadrupole_coupling_size_MHz": 1.06, "highest_NQR_line_MHz": 0.544}, "B35": {"Vzz_1e21_V_per_m2": -0.41, "asymmetry": 0.7, "isotope": "11B", "quadrupole_coupling_size_MHz": 0.4, "highest_NQR_line_MHz": 0.216}, "B36": {"Vzz_1e21_V_per_m2": -0.59, "asymmetry": 0.8, "isotope": "11B", "quadrupole_coupling_size_MHz": 0.574, "highest_NQR_line_MHz": 0.316}, "B37": {"Vzz_1e21_V_per_m2": -1.28, "asymmetry": 0.27, "isotope": "11B", "quadrupole_coupling_size_MHz": 1.26, "highest_NQR_line_MHz": 0.636}, "B38": {"Vzz_1e21_V_per_m2": -0.98, "asymmetry": 0.17, "isotope": "11B", "quadrupole_coupling_size_MHz": 0.965, "highest_NQR_line_MHz": 0.485}, "B39": {"Vzz_1e21_V_per_m2": -0.84, "asymmetry": 0.61, "isotope": "11B", "quadrupole_coupling_size_MHz": 0.828, "highest_NQR_line_MHz": 0.439}, "B40": {"Vzz_1e21_V_per_m2": -0.86, "asymmetry": 0.59, "isotope": "11B", "quadrupole_coupling_size_MHz": 0.841, "highest_NQR_line_MHz": 0.444}, "B41": {"Vzz_1e21_V_per_m2": -0.81, "asymmetry": 0.6, "isotope": "11B", "quadrupole_coupling_size_MHz": 0.795, "highest_NQR_line_MHz": 0.421}, "B42": {"Vzz_1e21_V_per_m2": 1.02, "asymmetry": 0.64, "isotope": "11B", "quadrupole_coupling_size_MHz": 1.0, "highest_NQR_line_MHz": 0.535}, "B43": {"Vzz_1e21_V_per_m2": -0.92, "asymmetry": 0.3, "isotope": "11B", "quadrupole_coupling_size_MHz": 0.904, "highest_NQR_line_MHz": 0.459}, "B44": {"Vzz_1e21_V_per_m2": -0.73, "asymmetry": 0.11, "isotope": "11B", "quadrupole_coupling_size_MHz": 0.716, "highest_NQR_line_MHz": 0.359}, "B45": {"Vzz_1e21_V_per_m2": -0.75, "asymmetry": 0.45, "isotope": "11B", "quadrupole_coupling_size_MHz": 0.741, "highest_NQR_line_MHz": 0.383}, "B46": {"Vzz_1e21_V_per_m2": -0.68, "asymmetry": 0.47, "isotope": "11B", "quadrupole_coupling_size_MHz": 0.663, "highest_NQR_line_MHz": 0.344}, "B47": {"Vzz_1e21_V_per_m2": -1.22, "asymmetry": 0.32, "isotope": "11B", "quadrupole_coupling_size_MHz": 1.2, "highest_NQR_line_MHz": 0.608}, "B48": {"Vzz_1e21_V_per_m2": -0.99, "asymmetry": 0.28, "isotope": "11B", "quadrupole_coupling_size_MHz": 0.971, "highest_NQR_line_MHz": 0.492}, "B49": {"Vzz_1e21_V_per_m2": -1.14, "asymmetry": 0.67, "isotope": "11B", "quadrupole_coupling_size_MHz": 1.12, "highest_NQR_line_MHz": 0.6}, "B50": {"Vzz_1e21_V_per_m2": -0.71, "asymmetry": 0.58, "isotope": "11B", "quadrupole_coupling_size_MHz": 0.701, "highest_NQR_line_MHz": 0.37}, "B51": {"Vzz_1e21_V_per_m2": -1.03, "asymmetry": 0.56, "isotope": "11B", "quadrupole_coupling_size_MHz": 1.01, "highest_NQR_line_MHz": 0.531}, "B52": {"Vzz_1e21_V_per_m2": -0.52, "asymmetry": 0.46, "isotope": "11B", "quadrupole_coupling_size_MHz": 0.508, "highest_NQR_line_MHz": 0.263}, "B53": {"Vzz_1e21_V_per_m2": -0.97, "asymmetry": 0.58, "isotope": "11B", "quadrupole_coupling_size_MHz": 0.951, "highest_NQR_line_MHz": 0.502}, "B54": {"Vzz_1e21_V_per_m2": -0.74, "asymmetry": 0.45, "isotope": "11B", "quadrupole_coupling_size_MHz": 0.723, "highest_NQR_line_MHz": 0.373}, "B55": {"Vzz_1e21_V_per_m2": -0.67, "asymmetry": 0.28, "isotope": "11B", "quadrupole_coupling_size_MHz": 0.658, "highest_NQR_line_MHz": 0.333}, "B56": {"Vzz_1e21_V_per_m2": -0.7, "asymmetry": 0.81, "isotope": "11B", "quadrupole_coupling_size_MHz": 0.686, "highest_NQR_line_MHz": 0.379}}}, "structure": {"cell": {"a": 7.203, "b": 7.225, "c": 10.982, "alpha": 102.82, "beta": 101.19, "gamma": 111.35}, "sites": [["In", "1a", -0.0013, -0.006, -0.0028], ["In", "1a", 0.2043, 0.4801, 0.2728], ["Al", "1a", 0.5581, 0.1809, 0.6183], ["Al", "1a", 0.582, 0.4682, 0.8856], ["Al", "1a", 0.6125, 0.7595, 0.1487], ["Al", "1a", 0.9376, 0.5206, 0.5781], ["B", "1a", 0.1923, 0.25, 0.433], ["B", "1a", 0.194, 0.5948, 0.7739], ["B", "1a", 0.1925, 0.0937, 0.274], ["B", "1a", 0.1956, 0.7522, 0.9312], ["B", "1a", 0.2139, 0.1076, 0.5481], ["B", "1a", 0.2155, 0.3562, 0.7977], ["B", "1a", 0.2172, 0.6083, 0.0472], ["B", "1a", 0.2223, 0.8642, 0.299], ["B", "1a", 0.23, 0.3664, 0.9651], ["B", "1a", 0.2355, 0.8709, 0.4667], ["B", "1a", 0.3482, 0.6053, 0.9265], ["B", "1a", 0.3526, 0.1111, 0.4241], ["B", "1a", 0.3624, 0.2737, 0.708], ["B", "1a", 0.3626, 0.6733, 0.6777], ["B", "1a", 0.3667, 0.5182, 0.5238], ["B", "1a", 0.3635, 0.7775, 0.2087], ["B", "1a", 0.3697, 0.0158, 0.0238], ["B", "1a", 0.371, 0.1768, 0.1834], ["B", "1a", 0.3994, 0.2822, 0.0499], ["B", "1a", 0.4024, 0.7863, 0.5499], ["B", "1a", 0.5047, 0.0149, 0.179], ["B", "1a", 0.5061, 0.5133, 0.6769], ["B", "1a", 0.5546, 0.1848, 0.9674], ["B", "1a", 0.5582, 0.9361, 0.7193], ["B", "1a", 0.5583, 0.436, 0.2187], ["B", "1a", 0.564, 0.6933, 0.4705], ["B", "1a", 0.5624, 0.1729, 0.8075], ["B", "1a", 0.5671, 0.6742, 0.3112], ["B", "1a", 0.6186, 0.7804, 0.9589], ["B", "1a", 0.6228, 0.5216, 0.5492], ["B", "1a", 0.6224, 0.7661, 0.7973], ["B", "1a", 0.6263, 0.0199, 0.0499], ["B", "1a", 0.6277, 0.2836, 0.459], ["B", "1a", 0.6301, 0.2682, 0.3001], ["B", "1a", 0.679, 0.4395, 0.092], ["B", "1a", 0.6836, 0.9453, 0.5893], ["B", "1a", 0.7844, 0.1704, 0.2189], ["B", "1a", 0.7872, 0.6776, 0.7178], ["B", "1a", 0.8169, 0.2783, 0.085], ["B", "1a", 0.8206, 0.1857, 0.5561], ["B", "1a", 0.8186, 0.4379, 0.2442], ["B", "1a", 0.822, 0.6792, 0.0601], ["B", "1a", 0.8182, 0.9417, 0.7443], ["B", "1a", 0.8214, 0.7851, 0.5883], ["B", "1a", 0.8333, 0.3493, 0.8393], ["B", "1a", 0.8347, 0.849, 0.3457], ["B", "1a", 0.9512, 0.0866, 0.3031], ["B", "1a", 0.9566, 0.592, 0.8019], ["B", "1a", 0.9648, 0.098, 0.4694], ["B", "1a", 0.9677, 0.5943, 0.9684], ["B", "1a", 0.9678, 0.3475, 0.7208], ["B", "1a", 0.9702, 0.8477, 0.2231], ["B", "1a", 0.9898, 0.2055, 0.8338], ["B", "1a", 0.9903, 0.3639, 0.992], ["B", "1a", 0.9933, 0.7065, 0.3371], ["B", "1a", 0.9957, 0.8597, 0.495]], "relaxed_in": "r²SCAN", "starting_structure": "a guess, made by putting other elements into another crystal's structure, and relaxing or resizing it with learned potentials"}, "ground_state": {"method": "r²SCAN", "program": "dft", "energy_above_hull_meV_per_atom": 9, "magnetic_order": "none"}, "notes_on_the_results": {"notes": ["By Löwdin's projections, Al1's p orbital along the axis of Vzz holds 0.36 electrons, and the two across it 0.49 each on average; Al2's p orbital along the axis of Vzz holds 0.37 electrons, and the two across it 0.48 each on average; Al3's p orbital along the axis of Vzz holds 0.36 electrons, and the two across it 0.49 each on average. These counts move charge from anions to cations, so they compare only between sites with like neighbours, and to about 0.03 electron. In our tests an imbalance of under 0.2 electron followed the gradient poorly.", "At In1, In2, B1, B2, B3, B4, B5, B6, B7, B8, B9, B10, B11, B12, B13, B14, B15, B16, B17, B18, B19, B20, B21, B22, B23, B24, B25, B26, B27, B28, B29, B30, B31, B32, B33, B34, B35, B36, B37, B38, B39, B40, B41, B42, B43, B44, B45, B46, B47, B48, B49, B50, B51, B52, B53, B54, B55 and B56, a coarser mesh of k-points may change the gradient by up to a quarter, or by 0.04 × 10²¹ V/m² where it is small.", "Where the asymmetry is near 1, Vzz's sign and axis say little.", "The remaining notes are on the crystal's structure and ground state.", "The ground state's Fermi level lies about 0.5 eV above a gap of about 0.5 eV, with 2 electrons between them for every 62 atoms."]}, "run_times": {"this_property": ["r²SCAN single point with electric field gradients, 2 runs (62 atoms): 51 s (128 k-points) and 83 s (245 k-points) on 16 vCPUs (AMD EPYC).", "r²SCAN single point (62 atoms, 192 k-points): 1.8 min on 16 vCPUs (AMD EPYC).", "Together these used 64 vCPU-minutes."]}}